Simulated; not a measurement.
{"what": "the B 1s, Mo 3d and O 1s XPS lines at a defect", "defect": "interstitial B", "place": "1.2 Å from the electrode's outer plane at interface 1", "stack": "amorphous Al₂O₃ between Mo(110) electrodes with 6.2 more O per nm²", "series": ["XPS lines: Interstitials at interface 1, in a stack of amorphous Al₂O₃ between Mo(110) electrodes with 6.2 more O per nm², by the element"], "model": "The clean cell has 259 atoms and an area of 112 Å², with sides of 10.3 and 10.9 Å. It repeats the electrode and the oxide with no vacuum, so it's a shorted capacitor with two interfaces, whose outer planes of metal are 19.3 Å apart. The electrode is 5 atomic planes of bcc Mo(110). It has r²SCAN's lattice. The oxide has 7 O atoms beyond its formula for each interface. So thin a glass lies partly in layers along the electrodes. The learned potential PET-MAD melted the oxide and cooled it over 19 ps to its bulk's density, with springs that kept the electrode whole and the layers from mixing. r²SCAN took one of 3 such stacks, in which less space charge was frozen than in the lowest, tried 14 local disturbances on it (none of the last round lowered it by over 0.06 eV), and relaxed its atoms and period. It is one model, and a real interface has many structures. A barrier comes from a straight line through the oxide's inner potentials, extended towards the metal, though in a glass they can bend. ", "method": "XPS binding energies by ΔSCF in VASP 6.6.1, with plane waves to 420 eV and PAW potentials, in the meta-GGA r²SCAN, the meta-GGA LAK and the GGA PBEsol, each self-consistent. A binding energy is the total energy with one core electron taken from one atom, less the ground state's, with the atoms held. The valence electrons relax about the hole. The hole is spherical and has no spin, and the other core electrons are frozen, so there are no multiplets, spin–orbit splittings, satellites or widths. The structures were relaxed beforehand in our DFT code's r²SCAN. The runs have the one k-point (¼, ¼, 0), 0.2 eV of Gaussian smearing and no spin. The electron goes to the Fermi level, so the cell stays neutral. The hole's periodic images are removed by this study's own model of a Gaussian charge between grounded plates, with the oxide's calculated optical permittivity. The metal's electrons screen the hole, partly on its own atom, whose gain is counted in the bands within about 1 eV of the Fermi level. Holes are made only in the metal and within about 5.5 Å of it, since in so small a cell a further one and its images can pull the oxide's conduction band down to the Fermi level. The defect has the lowest form that a search found near its site, from starts that were built by rule or proposed by learned potentials. It's named as it was built, and its bonds show what it became. Only a few of the added and near atoms have a hole. Most near ones were picked for a bond to an added atom or for the largest change of their potential in our DFT code, so they aren't typical. The Fermi level sets its charge. Its own images are removed by that model too, with the static permittivity and a charge that is fitted to the far atoms' levels. The PAW files are Al_GW, B_GW, Mo_sv and O. Where mixing didn't settle, a run went on by direct minimisation, and any error from FEXCP is that first try's.", "known_errors": "Against measurements, this study's HSE06 values (r²SCAN's at metals) were off on average by 0.32 eV (28.4%) in 55 shifts of atoms at interfaces or defects (with the right sign in 50 of the 51 of 0.3 eV or more), 0.33 eV (12.1%) in 16 shifts between layers (with the right sign in 16 of the 16 of 0.3 eV or more) and 0.42 eV (42% of a typical shift of 1 eV) in 38 lines counted from another element's or from a metal's Fermi level. Our marks are 25% with nine right signs in ten for each of the first two groups, and 0.5 eV for the third. By those, the first misses. Without GeO₂'s values, whose miss led us to change Ge's PAW file, the first group was 0.29 eV (26.6%) off, and the first misses. 49 more measured values have no calculated one. A measured peak's assignment to a bonding is itself often inferred, and some were measured on another shell, as Ga's and Ge's 3d. Of the shifts in the first two groups, O's 12 were 0.50 eV (32.1%) off. As a test of the frozen core, HSE06's shifts between gas molecules were set against all-electron ΔSCF in PySCF: B 1s was, in one shift, 0.33 eV (7%) too large; Mo 3d was, in one shift, 0.33 eV (7%) too large; O 1s was, on average over 15 shifts, 0.02 eV (1%) off. The oxide's binding energies include this model's interface dipole, and are probably too high: against 18 measurements, such stacks' barriers for electrons in our DFT code's HSE06 were 0.8 eV off on average (25%) with oxidised interfaces and 1.3 eV (42%) with stoichiometric ones, mostly too low. In r²SCAN, in two stacks on Ru, a 4 × 4 mesh of k-points lowered the metal's line by 0.12 to 0.13 eV, which can be most of a metal atom's shift, and six of the oxide's by up to 0.06 eV (6% of a shift of 1 eV). In four stacks, twice the area moved eight of the oxide's lines by −0.07 to +0.12 eV. It raised most those whose hole draws part of an electron into the oxide, as happens where the barrier is low. ", "notes": ["With the defect, O248 lies 1.3 Å from its own site in the clean stack; 6 bonds beyond the defect's own atoms have formed or broken, so the changes include a rearrangement of the stack."], "conventions": "A shift is positive where the binding energy is higher, and counts from a layer's mean line in the clean stack: Mo 3d from that of the electrode and O 1s from that of the amorphous Al₂O₃. A mean line is that of the layer's regular inner atoms, with their mean initial state and the mean screening of up to three of them. In the oxide they are those 3 to 5.5 Å from the metal, which screens them more than it would a thick film, and so unevenly that this zero is uncertain by a few tenths of an eV. A shift's initial-state part is that of the core's Kohn–Sham level in the ground state, and its final-state part is the rest, which comes from how the hole is screened. Each binding energy is calculated as a difference from the same line in a gas, and put on an absolute scale by the measured B 1s at 202.85 eV in BF₃ (as given in Beach, Lawrence Berkeley Laboratory report LBL-19459, 1985), Mo 3d₅/₂ at 233.9 eV in Mo(C₅H₅)₂H₂ (as given in Wiebelhaus, Inorg. Chem.) and O 1s at 539.9 eV in H₂O (as given in Huang, J. Chem. Theory Comput., 20, 7990, 2024). A shift uses no measured value. Bader charges are our DFT code's, in r²SCAN, without the hole. Atoms keep their numbers in the clean stack. A depth counts from the plane that divides two layers, which an interface's own atoms can lie on either side of. Added atoms follow the last. A change is an atom's binding energy with the defect, less its own in the clean stack. Places in Å count from the defect's centre, with z across the layers.", "mean_lines_of_the_clean_stack": [{"line": "Mo 3d", "layer": "electrode", "inner_atoms": 16, "of_which_a_hole_counts_in_the_mean": 1, "shift_eV": "the zero", "Mo 3d₅/₂ binding energy from the Fermi level, eV": {"r²SCAN": 228.07, "LAK": 228.12, "PBEsol": 228.13}, "standard_deviation_of_their_initial_state_shifts_in_PBEsol_eV": 0.01}, {"line": "O 1s", "layer": "amorphous Al₂O₃", "inner_atoms": 34, "of_which_a_hole_counts_in_the_mean": 3, "shift_eV": "the zero", "O 1s binding energy from the Fermi level, eV": {"r²SCAN": 531.95, "LAK": 531.96, "PBEsol": 531.96}, "standard_deviation_of_their_initial_state_shifts_in_PBEsol_eV": 0.45, "part of the line that is screening by the other layers, in the continuum model, eV": -0.55}], "the_same_atoms_in_the_clean_stack": [{"atom": "Mo76", "place": "in the electrode's outer plane at interface 1", "bonds_angstrom": {"O248": 2.209, "O165": 2.214, "O247": 2.297, "Mo65": 2.598, "Mo50": 2.618, "Mo77": 2.651, "Mo80": 2.707, "Mo59": 2.891, "Mo49": 3.011, "Mo60": 3.245}, "bader_charge": 0.68, "Mo 3d shift, eV": {"r²SCAN": 0.23, "LAK": 0.19, "PBEsol": 0.24}, "parts_of_PBEsol's_shift_eV": {"initial_state": 0.4, "final_state": -0.16}, "Mo 3d₅/₂ binding energy from the Fermi level, eV": {"r²SCAN": 228.3, "LAK": 228.31, "PBEsol": 228.36}}, {"atom": "O248", "place": "1.6 Å into the amorphous Al₂O₃ from the electrode's outer plane at interface 1", "bonds_angstrom": {"Al169": 1.896, "Mo76": 2.209, "Mo77": 2.214, "Mo66": 2.246}, "bader_charge": -1.37, "O 1s shift, eV": {"r²SCAN": -1.3, "LAK": -1.46, "PBEsol": -1.06}, "parts_of_PBEsol's_shift_eV": {"initial_state": 0.6, "final_state": -1.66}, "O 1s binding energy from the Fermi level, eV": {"r²SCAN": 530.65, "LAK": 530.51, "PBEsol": 530.9}, "its_gain_of_electrons_with_the_hole_in_r²SCAN": -0.01}], "with_the_defect": [{"place": "1.2 Å outside the electrode's outer plane at interface 1", "new_bonds_angstrom": {"Mo65–B260": 2.58, "Mo66–B260": 2.3, "Mo76–B260": 2.17, "Mo77–B260": 2.32, "O248–B260": 1.37}, "broken_bonds_angstrom": {"Mo66–O248": 3.48, "Mo72–O165": 2.95, "Mo76–O247": 3.23, "Mo76–O248": 2.98, "Mo77–O248": 3.39, "O144–Al169": 2.47}, "atoms_with_a_hole": [{"atom": "B260", "which": "added", "place": "1.2 Å outside the electrode's outer plane at interface 1", "bonds_angstrom": {"O248": 1.374, "Mo76": 2.171, "Mo66": 2.303, "Mo77": 2.322, "Mo65": 2.579}, "bader_charge": 0.36, "B 1s binding energy from the Fermi level, eV": {"r²SCAN": 188.49, "LAK": 188.45, "PBEsol": 189.09}}, {"atom": "Mo76", "which": "bonded to the added B", "place": "0.3 Å into the electrode from the electrode's outer plane at interface 1", "bonds_angstrom": {"O165": 2.134, "B260": 2.171, "Mo59": 2.458, "Mo80": 2.678, "Mo77": 2.687, "Mo72": 2.712, "Mo50": 2.731, "Mo65": 2.892, "Mo60": 2.915, "Mo49": 3.013}, "bader_charge": 0.3, "Mo 3d shift, eV": {"r²SCAN": -0.35, "LAK": -0.34, "PBEsol": -0.35}, "parts_of_PBEsol's_shift_eV": {"initial_state": -0.27, "final_state": -0.08}, "Mo 3d₅/₂ binding energy from the Fermi level, eV": {"r²SCAN": 227.72, "LAK": 227.77, "PBEsol": 227.78}, "change_eV": {"r²SCAN": -0.58, "LAK": -0.53, "PBEsol": -0.59}, "parts_of_PBEsol's_change_eV": {"initial_state": -0.67, "final_state": 0.08}}, {"atom": "O248", "which": "bonded to the added B", "place": "2.5 Å into the amorphous Al₂O₃ from the electrode's outer plane at interface 1", "bonds_angstrom": {"B260": 1.374, "Al169": 1.767}, "bond_angles_degrees": [119], "bader_charge": -1.68, "O 1s shift, eV": {"r²SCAN": -0.63, "LAK": -0.65, "PBEsol": -0.55}, "parts_of_PBEsol's_shift_eV": {"initial_state": 0.21, "final_state": -0.76}, "O 1s binding energy from the Fermi level, eV": {"r²SCAN": 531.32, "LAK": 531.31, "PBEsol": 531.41}, "its_gain_of_electrons_with_the_hole_in_r²SCAN": -0.03, "change_eV": {"r²SCAN": 0.67, "LAK": 0.81, "PBEsol": 0.5}, "parts_of_PBEsol's_change_eV": {"initial_state": -0.39, "final_state": 0.89}}], "near_atoms_angstrom": {"B260": [0.0, 0.0, 0.0], "O248": [0.5, 0.22, 1.26], "Mo76": [1.2, 0.95, -1.54], "Mo66": [-1.44, -1.4, -1.13], "Mo77": [-1.46, 1.23, -1.31], "Mo65": [1.11, -1.93, -1.3], "Al169": [-0.16, -0.7, 2.61], "O166": [-0.39, -2.85, 0.18], "O216": [-1.04, 2.74, 0.08], "O165": [2.59, 1.45, -0.01], "O247": [2.75, -1.44, -0.02], "O144": [-1.41, 1.43, 2.58], "O246": [1.04, -2.05, 2.37], "Al201": [2.18, 1.99, 1.7], "O168": [-1.82, -1.31, 2.65], "Al225": [2.65, -1.45, 1.75], "Mo50": [-0.16, -0.34, -3.53]}, "PBEsol's initial-state changes of the near atoms' lines, with no hole, eV": {"O248 1s": -0.39, "Mo76 3d": -0.67, "Mo66 3d": -0.35, "Mo77 3d": -0.33, "Mo65 3d": 0.13, "Al169 2p": -0.54, "O166 1s": -0.12, "O216 1s": -0.09, "O165 1s": -0.03, "O247 1s": -0.47, "O144 1s": -0.72, "O246 1s": -0.12, "Al201 2p": 0.17, "O168 1s": 0.13, "Al225 2p": -0.05, "Mo50 3d": -0.09}}], "agreement_of_the_functionals_on_the_changes": {"margin": 0.1, "all methods": {"on_each_atom's_sign": {"agree": 2, "disagree": 0}, "on_each_pair's_order": {"agree": 1, "disagree": 0}}, "LAK against r²SCAN": {"on_each_atom's_sign": {"agree": 2, "disagree": 0}, "on_each_pair's_order": {"agree": 1, "disagree": 0}, "mean_difference": 0.095, "mean_absolute_difference_as_percent_of_the_mean_size": 15.2, "mean_absolute_difference_in_changes_between_atoms_as_percent_of_their_mean_size": 7.2}, "PBEsol against r²SCAN": {"on_each_atom's_sign": {"agree": 2, "disagree": 0}, "on_each_pair's_order": {"agree": 1, "disagree": 0}, "mean_difference": -0.09, "mean_absolute_difference_as_percent_of_the_mean_size": 14.4, "mean_absolute_difference_in_changes_between_atoms_as_percent_of_their_mean_size": 12.8}}, "median minutes for one hole on 32 CPUs, with each functional starting from the last one's orbitals": {"PBEsol": 7.2, "r²SCAN": 4.5, "LAK": 4.3}, "run_times": ["single points of the ground state in VASP, in PBEsol, then r²SCAN, then LAK, 2 runs (259 to 260 atoms): 906 to 910 s each on 32 vCPUs (AMD EPYC).", "single points with a core hole in VASP, in PBEsol, then r²SCAN, then LAK, 9 runs (259 to 260 atoms): 802 to 2,179 s each on 32 vCPUs (AMD EPYC, Intel Xeon)."]}